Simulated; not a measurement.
{"formula": "Mg2Zn5Ga3", "space_group": "Ibam", "property": "relaxed structure and formation energy", "method": {"name": "r²SCAN", "program": "dft", "known_error": "On alloys and other crystals with few anions or none in our tests, it missed measured formation enthalpies by 0.05 eV per atom and volumes by 1.5% on average. Its competing phases and elements may have used any of our builds. Put on one zero, their energies agreed within 0.13 meV per atom in nine of ten, but about one magnetic run in fifty ended in another state."}, "notes": ["A learned potential took the relaxation's first steps, and DFT finished it. No distortion of lower symmetry was looked for, except any that an order of spins or orbitals brings, so the crystal may be unstable against one.", "The hull is built from a list of measured and predicted phases of these elements, in the same method. Most of those were relaxed by a learned potential and then loosely by DFT, which in a few left the potential's cell as it was.", "The states at the Fermi level are averaged over about 0.1 eV.", "A label such as Zn1 counts that element's sites, in the structure's order.", "The formation energy is relative to hcp Mg, hcp Zn and α-Ga.", "Our list of phases has no other structure of this formula, so none was compared."], "structure": {"cell": {"a": 10.845, "b": 11.62, "c": 5.44}, "sites": [["Mg", "8j", 0.1258, 0.2434, 0], ["Zn", "4a", 0, 0, 0.25], ["Zn", "8f", 0.2512, 0, 0.25], ["Zn", "8j", 0.1241, 0.6465, 0], ["Ga", "4b", 0.5, 0, 0.25], ["Ga", "8j", 0.1272, 0.8544, 0]], "relaxed_in": "r²SCAN", "before_relaxation": {"source": "a calculated one from the Alexandria database", "space_group": "Ibam", "cell": {"a": 11.059, "b": 11.848, "c": 5.468}, "sites": [["Mg", "8j", 0.1246, 0.2455, 0], ["Zn", "4a", 0, 0, 0.25], ["Zn", "8f", 0.2507, 0, 0.25], ["Zn", "8j", 0.1257, 0.6472, 0], ["Ga", "4b", 0.5, 0, 0.25], ["Ga", "8j", 0.1264, 0.8537, 0]]}}, "values": {"formation_energy_eV_per_atom": -0.042, "energy_above_hull_meV_per_atom": 60, "cohesive_energy_eV_per_atom": 1.97, "band_gap_eV": 0.0, "states_at_fermi_level_per_eV_per_atom": 0.2, "unenhanced_sommerfeld_coefficient_mJ_per_K2_per_mol_of_atoms": 0.47, "density_g_per_cm3": 5.67, "volume_Å3_per_atom": 17.14, "magnetic_order": "none", "dimensions_of_bonding": 3, "is_polar": false, "nearest_neighbours_Å": {"Zn–Ga": 2.42, "Mg–Zn": 2.94}, "neighbours": {"Mg": "8 Zn (4 at 2.94 to 3.01 and 4 at 3.42 Å) and 4 Ga (2 at 2.95 and 2 at 2.97 Å)", "Zn1": "4 Ga at 2.57 Å, 4 Zn at 2.72 Å and 4 Mg at 3.42 Å", "Zn2": "3 Ga (2 at 2.55 and 1 at 2.70 Å), 5 Zn (2 at 2.56 and 3 at 2.72 Å) and 2 Mg at 3.42 Å", "Zn3": "3 Ga (1 at 2.42 and 2 at 2.56 Å), 2 Zn at 2.56 Å and 4 Mg (1 at 2.94, 1 at 3.00 and 2 at 3.01 Å)", "Ga1": "6 Zn (4 at 2.56 and 2 at 2.70 Å) and 2 Ga at 2.72 Å", "Ga2": "5 Zn (1 at 2.42, 2 at 2.55 and 2 at 2.57 Å) and 4 Mg (2 at 2.95 and 2 at 2.97 Å)"}, "shortest_distances_of_other_pairs_Å": {"Mg–Mg": 3.83}, "lowest_mixture_of_other_formulas": [{"formula": "Mg2Zn11", "space_group": "Pm-3", "share_of_atoms": 0.591, "formation_energy_eV_per_atom": -0.084, "structure_is_from": "the Materials Project"}, {"formula": "Mg2Ga5", "space_group": "I4/mmm", "share_of_atoms": 0.382, "formation_energy_eV_per_atom": -0.137, "structure_is_from": "the Materials Project"}, {"formula": "Ga", "share_of_atoms": 0.027}], "energy_above_that_mixture_meV_per_atom": 60}, "notes_on_the_results": {"notes": ["No lower state came from starting with parallel spins."]}, "run_times": {"relaxation_and_ground_state": ["The learned potential PET-MAD, first guess at the structure, which DFT may not use (20 atoms): 15 s on 4 vCPUs (AMD EPYC).", "r²SCAN single point, 2 runs (20 atoms): 25 s (32 k-points, spin-polarised) and 43 s (135 k-points, light settings) on 4 vCPUs (Intel Xeon).", "r²SCAN single point, 3 runs (20 atoms): from 19 s (320 k-points) to 26 s (135 k-points, spin-polarised, light settings) on 16 vCPUs (Intel Xeon), summing to 65 s.", "r²SCAN relaxation, 2 runs (20 atoms): 27 s (144 k-points, 7 steps) and 50 s (320 k-points, 4 steps) on 16 vCPUs (Intel Xeon).", "r²SCAN single point with band energies (20 atoms, 144 k-points, bands at 122 k-points): 33 s on 16 vCPUs (Intel Xeon).", "Together these used 52 vCPU-minutes."]}}